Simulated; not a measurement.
{"formula": "TlBaPaS4", "space_group": "I4mm", "property": "orbital make-up of the electronic states", "method": {"name": "r²SCAN+rVV10, with Löwdin's projections of the states", "program": "our DFT code", "known_error": "In our tests on 61 crystals, our DFT code and VASP agreed within 0.05 eV on a centre and 1 point on a share nine times in ten, but another choice of orbitals often changes a share by 10 to 60% of itself, and typically moves a centre by 0.1 eV, or by 0.3 for an early metal's d and 0.7 for a metal's p."}, "notes": ["Our DFT code projects the states on free atoms' orbitals, made orthogonal by Löwdin's method, and our own script averages over energy, so counts and shares are approximate.", "A shell's centre is the mean energy of the middle 80% of its filled states, over all its element's atoms, and its marks are the means around their 10% and 90% points. Its count includes its share of the bonds, so a formally empty shell has one too.", "In reality the 5f states of Pa are much changed by spin–orbit coupling and by correlation, which are left out, so their figures are only a rough guide.", "The shares of the highest filled and the lowest empty state are means over any states that are degenerate with them. Those within 0.3 eV can differ, since a flatter band nearby can outweigh that state.", "The rest of the states lies in shells that aren't named, such as most elements' outer s, or in no orbital, as between the atoms. Most metals' empty p shells aren't projected on, so their neighbours' counts and shares take in part of that weight.", "The empty d shell of Ba is projected on for the shares, and not for the counts.", "The d shells of Ba and Pa are wide enough to take in part of the neighbours' states, so their weight in the filled states can be too high.", "These states are calculated without spin–orbit coupling, which would split Ba 5p and Tl 6p.", "The remaining notes are on the crystal's structure and ground state.", "Few compounds of Pa have been made, so a missing competing phase is likelier than usual.", "The gap in r²SCAN+rVV10 is typically 20 to 30% too narrow, by our tests.", "With spin–orbit coupling a gap in r²SCAN+rVV10 is usually too narrow, so it needn't be nearer the real one than the gap without."], "values": {"filled_shells": {"Tl 6s": {"electrons_per_atom": 1.9, "centre_eV": -3.87, "lower_mark_eV": -4.8, "upper_mark_eV": -0.7}, "Tl 6p": {"electrons_per_atom": 0.8, "centre_eV": null, "lower_mark_eV": null, "upper_mark_eV": -0.7}, "Ba 5p": {"electrons_per_atom": 6.0, "centre_eV": -12.51, "lower_mark_eV": -12.8, "upper_mark_eV": -11.5}, "Pa 6d": {"electrons_per_atom": 2.9, "centre_eV": null, "lower_mark_eV": null, "upper_mark_eV": -1.5}, "Pa 5f": {"electrons_per_atom": 1.7, "centre_eV": -1.31, "lower_mark_eV": -3.5, "upper_mark_eV": -0.5}, "S 3p": {"electrons_per_atom": 4.6, "centre_eV": -1.66, "lower_mark_eV": -3.3, "upper_mark_eV": -0.4}}, "shares_within_0.3_eV_of_the_valence_band_top_percent": {"S 3p": 91, "Pa 5f": 3, "Ba 5d": 2, "Tl 6p": 1, "Tl 6s": 1, "Pa 6d": 1, "the rest": 1}, "shares_within_0.3_eV_of_the_conduction_band_bottom_percent": {"Pa 5f": 85, "Pa 6d": 7, "Ba 5d": 3, "S 3p": 1, "Tl 6p": 1, "the rest": 2}, "shares_of_the_highest_filled_state_percent": {"S 3p": 97, "Ba 5d": 1, "Pa 5f": 1, "the rest": 1}, "shares_of_the_lowest_empty_state_percent": {"Pa 6d": 60, "Pa 5f": 28, "Ba 5d": 9, "the rest": 3}}, "structure": {"cell": {"a": 5.215, "c": 15.725}, "sites": [["Tl", "2a", 0, 0, 0], ["Ba", "2a", 0, 0, 0.2891], ["Pa", "2a", 0, 0, 0.6451], ["S", "2a", 0, 0, 0.4835], ["S", "2a", 0, 0, 0.8112], ["S", "4b", 0, 0.5, 0.1559]], "relaxed_in": "r²SCAN+rVV10", "starting_structure": "a calculated one from the Alexandria database"}, "ground_state": {"method": "r²SCAN+rVV10", "program": "our DFT code", "energy_above_hull_meV_per_atom": 47, "magnetic_order": "none"}, "notes_on_the_results": {"notes": ["Part of Tl 6p lies far down, among the s bands, which pull its lower mark down to −11.3 eV, and can pull its centre too, which comes out at −3.03 eV, so neither is given as a value.", "Part of Pa 6d lies far down, among the s bands, which pull its lower mark down to −11.8 eV, and can pull its centre too, which comes out at −4.47 eV, so neither is given as a value.", "Energies are from the valence-band top, and states are counted down to −12 eV, or −17 for Tl 6s, Tl 6p, Ba 5p, Pa 6d and S 3p. A shell may have gaps between its marks, so its centre is a mean and needn't be a level. Weight in a distant band can pull a mark far out, and the centre too.", "The highest energy at which Ba 5p holds most of the states is −12.42 eV, and the next band begins 0.15 eV above that."]}, "run_times": {"this_property": ["Our DFT code, r²SCAN+rVV10 single point with density of states, 2 runs (7 atoms, 5×5×5 k-mesh, 11×11×11 k-mesh for the density of states): 28 to 31 s each on 16 vCPUs (Intel Xeon).", "Of these, the runs added for the analysis of the shells (methods run: r²SCAN+rVV10) used 8.3 vCPU-minutes.", "Of these, the runs added for the analysis of the band edges (methods run: r²SCAN+rVV10) used 7.5 vCPU-minutes.", "A calculation may also rest on runs that weren't added for it."]}}